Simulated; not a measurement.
{"formula": "Y3SbS", "space_group": "Pnma", "property": "electric field gradients and quadrupole couplings", "method": {"name": "r²SCAN+rVV10", "program": "dft", "known_error": "In our tests on 74 crystals, none a known magnet or with a U, 83 quadrupole couplings lay typically 10% from the measured ones, but small ones can be far off, and in four salts with nearly degenerate d orbitals Fe's Mössbauer splittings were mostly 1.6 to 3 times too large."}, "notes": ["The gradients are for atoms at rest. Vzz is the tensor's principal value of largest size. A coupling is the size of eQVzz/h, for the isotope's tabulated quadrupole moment Q (Stone, IAEA, INDC(NDS)-0833, 2021). A site's number counts its element's sites in the structure's order.", "Spin–orbit coupling is left out, which can move the gradients at and beside Sb. In our tests it moved some heavy elements' by next to nothing, and Bi's in Bi₂Se₃ by over half.", "The gradients are those of the magnetic state, whose order, uneven filling of the orbitals or slight distortion can give a site a gradient or an asymmetry that the structure's symmetry forbids. Where it makes a site's atoms differ, the largest is given. An NQR line leaves out the hyperfine field of that order, which would split it.", "The remaining notes are on the crystal's structure and ground state.", "r²SCAN+rVV10 can give a metal moments that are too large, or that the real one lacks, and can choose the wrong order."], "caution": "Some of these results are doubtful; see the notes after them.", "values": {"sites": {"Y1": {"Vzz_1e21_V_per_m2": 2.98, "asymmetry": 0.96}, "Y2": {"Vzz_1e21_V_per_m2": 1.34, "asymmetry": 0.02}, "Y3": {"Vzz_1e21_V_per_m2": -5.23, "asymmetry": 0.38}, "Sb": {"Vzz_1e21_V_per_m2": -11.3, "asymmetry": 0.74, "Vzz_axis": "along b", "isotope": "121Sb", "quadrupole_coupling_size_MHz": 148, "highest_NQR_line_MHz": 40.9}, "S": {"Vzz_1e21_V_per_m2": 1.8, "asymmetry": 0.56, "isotope": "33S", "quadrupole_coupling_size_MHz": 3.03, "highest_NQR_line_MHz": 1.59}}}, "structure": {"cell": {"a": 8.634, "b": 4.077, "c": 14.368}, "sites": [["Y", "4c", 0.0249, 0.25, 0.1121], ["Y", "4c", 0.1616, 0.25, 0.5137], ["Y", "4c", 0.3006, 0.25, 0.7828], ["Sb", "4c", 0.424, 0.25, 0.1741], ["S", "4c", 0.1619, 0.25, 0.9461]], "relaxed_in": "r²SCAN+rVV10", "starting_structure": "a calculated one from the Alexandria database"}, "ground_state": {"method": "r²SCAN+rVV10", "program": "dft", "energy_above_hull_meV_per_atom": 30, "magnetic_order": "ferromagnetic", "kind_of_order_is_decided_in_this_method": false}, "notes_on_the_results": {"notes": ["By Löwdin's projections, Sb's p orbital along the axis of Vzz holds 1.33 electrons, and the two across it 1.28 each on average. These counts move charge from anions to cations, so they compare only between sites with like neighbours, and to about 0.03 electron. In our tests an imbalance of under 0.2 electron followed the gradient poorly.", "At Y1, Y2, Y3 and S, a coarser mesh of k-points may change the gradient by up to a quarter, or by 0.04 × 10²¹ V/m² where it is small.", "Where the asymmetry is near 1, Vzz's sign and axis say little.", "The remaining notes are on the crystal's structure and ground state.", "The crystal lies 30 meV per atom above another structure of this formula, one built by analogy with a form of Y₃CSb, in space group Cmcm.", "The magnetic order is undecided, since the lowest states are too close to rank with confidence."]}, "run_times": {"this_property": ["r²SCAN+rVV10 single point with electric field gradients, 2 runs (20 atoms, spin-polarised): 2.4 min (180 k-points) and 2.8 min (396 k-points) on 16 vCPUs (Intel Xeon).", "r²SCAN+rVV10 single point (20 atoms, 180 k-points, spin-polarised): 2.6 min on 16 vCPUs (Intel Xeon).", "Together these used 2.1 vCPU-hours."]}}